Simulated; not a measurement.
{"formula": "Ba2La3Si3O12F", "space_group": "P6_3/m", "property": "Seebeck coefficient against doping and temperature", "of": {"carriers": "holes"}, "method": {"name": "Boltzmann equation at a constant relaxation time, on r²SCAN's bands with spin–orbit coupling", "program": "The DFT code and BoltzTraP2 26.3.1", "known_error": "In our only tests with gaps over 1 eV in r²SCAN, on three oxides and TiCoSb, whose gaps reach 2.2 eV, it fell short of all 14 measured coefficients, typically by a third. Our checks add no k-points between the lines that a note describes, so a value can occasionally be off by several times what they show, above all where many bands cross near an edge, as in a supercell."}, "notes": ["Each mass is that of one parabolic band with as many holes and the same conductivity or Seebeck coefficient.", "The values without an axis are for grains of all orientations side by side.", "While one sign of carrier conducts, the coefficient depends on how the relaxation time changes with energy, and not on its length. The second set of values has scattering in proportion to the density of states, which in doped crystals missed measurements by more, nearly always falling short, and sometimes had the wrong sign.", "Doping only moves the Fermi level in the static crystal's bands, which is crude at 10²¹ per cm³. Phonon drag and polarons are left out, and whether the crystal can be so doped or so heated isn't calculated.", "The remaining notes are on the crystal's structure and ground state.", "The gap in r²SCAN is typically 20 to 30% too narrow, by our tests."], "caution": "Some of these results are doubtful; see the notes after them.", "structure": {"cell": {"a": 9.937, "c": 7.395}, "sites": [["Ba", "4f", "1/3", "2/3", 0.0029], ["La", "6h", 0.2566, 0.0071, 0.25], ["Si", "6h", 0.0193, 0.638, 0.25], ["O", "6h", 0.0906, 0.5211, 0.25], ["O", "6h", 0.457, 0.2882, 0.25], ["O", "12i", 0.0866, 0.7555, 0.0752], ["F", "2a", 0, 0, 0.25]], "relaxed_in": "r²SCAN", "starting_structure": "a calculated one from the Open Quantum Materials Database"}, "values": {"net_doping_per_cm3": [1e+18, 1e+19, 1e+20, 1e+21], "seebeck_coefficient_microvolt_per_K": {"300 K": [666, 468, 271, 95], "600 K": [759, 561, 364, 178], "900 K": [813, 614, 416, 224]}, "seebeck_coefficient_with_scattering_by_density_of_states_microvolt_per_K": {"300 K": [625, 427, 230, 43], "600 K": [706, 507, 310, 120], "900 K": [760, 562, 364, 171]}, "seebeck_coefficient_by_axis_microvolt_per_K": {"a": {"300 K": [657, 459, 261, 79], "600 K": [748, 550, 353, 169], "900 K": [809, 611, 413, 223]}, "c": {"300 K": [673, 475, 279, 104], "600 K": [766, 567, 370, 183], "900 K": [815, 616, 418, 224]}}, "conductivity_over_relaxation_time_1e18_per_ohm_m_s": {"300 K": [0.0055, 0.055, 0.54, 4.0], "600 K": [0.0033, 0.033, 0.32, 2.7], "900 K": [0.0023, 0.023, 0.23, 2.0]}, "conductivity_over_relaxation_time_by_axis_1e18_per_ohm_m_s": {"a": {"300 K": [0.0035, 0.035, 0.34, 2.2], "600 K": [0.0019, 0.019, 0.19, 1.5], "900 K": [0.0013, 0.013, 0.13, 1.1]}, "c": {"300 K": [0.0095, 0.095, 0.93, 7.4], "600 K": [0.0061, 0.061, 0.6, 5.2], "900 K": [0.0043, 0.043, 0.43, 3.9]}}, "fermi_level_below_the_valence_band_top_eV": {"300 K": [-0.15, -0.09, -0.02, 0.06], "600 K": [-0.35, -0.23, -0.11, 0.02], "900 K": [-0.59, -0.41, -0.23, -0.04]}, "conductivity_mass_in_electron_masses": {"300 K": [5.1, 5.1, 5.3, 7.1], "600 K": [8.5, 8.5, 8.7, 10], "900 K": [12, 12, 12, 14]}, "seebeck_mass_in_electron_masses": {"300 K": [3.8, 3.8, 3.8, 3.4], "600 K": [3.9, 3.9, 3.9, 3.9], "900 K": [3.9, 3.9, 3.9, 3.9]}, "highest_power_factor_over_relaxation_time_1e10_W_per_m_K2_s": {"300 K": 4.9, "600 K": 8.6, "900 K": 10}, "doping_at_that_power_factor_per_cm3": {"300 K": 3e+20, "600 K": 1e+21, "900 K": 1e+21}, "seebeck_coefficient_at_that_power_factor_microvolt_per_K": {"300 K": 176, "600 K": 178, "900 K": 224}, "gap_of_these_bands_eV": 5.34}, "ground_state": {"method": "r²SCAN", "program": "dft", "energy_above_hull_meV_per_atom": 0, "magnetic_order": "none"}, "notes_on_the_results": {"notes": ["The holes are so heavy that they may hop rather than move in bands, which the calculation assumes.", "The bands have a gap of 5.34 eV, against a gap of 5.35 eV without spin–orbit coupling. r²SCAN puts empty f bands too low and filled ones too high, so these results would be unreliable if the narrow f bands of La lay near a band edge, which this calculation doesn't tell.", "Within 0.3 eV of their top, the valence bands have maxima at Γ (one valley), at Γ (one valley, shared by 3 bands, 0.10 eV lower), at M (3 valleys, 0.23 eV lower) and at K (2 valleys, 0.26 eV lower). Valleys with a barrier of under 15 meV between them count as one. Where two bands cross, the interpolation can make the crossing look like a valley.", "The sums count the calculated bands' states within 1.2 eV of the band edges, with BoltzTraP2's limit on the Fermi function's argument (fd._FD_XMAX) set to 60. For the second set, our script finds the mean squared velocity at each energy in bins of 0.005 meV, on up to eight randomly shifted k-meshes.", "BoltzTraP2 interpolated the bands from 114 k-points that symmetry leaves distinct, and misses further points near the edges by about 1 meV. The crystal's lattice planes lie up to 8.6 Å apart, so each k-point near a band edge was put on a line of 16 across the zone, at right angles to those planes. As a check, the sums were repeated with lines of half as many, with other random shifts. That changes the given tables of Seebeck coefficients and conductivities by 2% or less, with a coefficient's size taken as at least 86 μV/K and at most 500.", "The highest power factor is sought among the dopings of 10¹⁷ to 10²¹ per cm³ that give the coefficient the carriers' own sign, and leave the Fermi level within 0.5 eV of the gap. At 600 and 900 K it is still rising at one of those limits."]}, "run_times": {"this_property": ["r²SCAN+SOC single point with band energies, 2 runs (42 atoms, 3×3×3 k-mesh): 32 s (bands at 12 k-points) and 44 s (bands at 27 k-points) on 16 vCPUs (AMD EPYC).", "r²SCAN+SOC single point with band energies (42 atoms, 3×3×3 k-mesh, bands at 105 k-points): 3.5 min on 16 vCPUs (Intel Xeon).", "BoltzTraP2, band interpolation and Boltzmann transport, 2 runs (42 atoms, 66 bands): 41 s (46 irreducible k-points) and 48 s (114 irreducible k-points) on 4 vCPUs (Intel Xeon).", "BoltzTraP2, band interpolation and search for valleys (42 atoms, 66 bands, 15 irreducible k-points): 3 s on 4 vCPUs (AMD EPYC).", "Together these used 83 vCPU-minutes."]}}